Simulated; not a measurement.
{"formula": "LiCuScF6", "space_group": "P4_2nm", "property": "magnetic ground state among collinear orders", "method": {"name": "r²SCAN", "program": "dft", "known_error": "On insulators without a U in our tests, it told rightly whether a magnet has a net moment or is an antiferromagnet in 124 of 135, missed measured ordered moments by 0.4 μB on average, and gave an order to 9 of 22 that really have none. Its competing phases and elements may have used any of our builds. Put on one zero, their energies agreed within 0.13 meV per atom in nine of ten, but about one magnetic run in fifty ended in another state."}, "notes": ["The moments are spins alone, and a site's is that within a sphere whose radius is about 0.4 of its atom's shortest bond.", "A label such as F3 counts that element's sites, in the structure's order."], "caution": "Some of these results are doubtful; see the notes after them.", "values": {"magnetic_order": "antiferromagnetic", "kind_of_order_is_decided_in_this_method": true, "net_moment_μB_per_formula_unit": 0.0, "site_moments_μB": {"Cu": [0.8, -0.8], "F3": [0.05, -0.05]}, "list_of_orders": [{"order": "the ground state's order (spins opposed in half of the Cu–Cu pairs at 4.65 Å and half at 5.78 Å)", "energy_meV_per_magnetic_atom": -0.9}, {"order": "parallel spins", "energy_meV_per_magnetic_atom": 0}, {"order": "spins opposed in all of the Cu–Cu pairs at 4.65 Å and half at 5.78 Å", "energy_meV_per_magnetic_atom": 0.0}, {"order": "spins opposed in none of the Cu–Cu pairs at 4.65 Å and half at 5.78 Å", "energy_meV_per_magnetic_atom": 0.1}]}, "structure": {"cell": {"a": 4.654, "c": 9.497}, "sites": [["Li", "2a", 0, 0, 0], ["Cu", "2a", 0, 0, 0.326], ["Sc", "2a", 0, 0, 0.6582], ["F", "4c", 0.2002, 0.2002, 0.4983], ["F", "4c", 0.1979, 0.1979, 0.1585], ["F", "4c", 0.2092, 0.2092, 0.8218]], "relaxed_in": "r²SCAN", "starting_structure": "a calculated one from the Alexandria database"}, "ground_state": {"method": "r²SCAN", "program": "dft", "energy_above_hull_meV_per_atom": 30}, "notes_on_the_results": {"notes": ["By their coarse meshes of k-points, the list's energies can be several meV off.", "Spins are opposed in half of the Cu–Cu pairs at 4.65 Å and in half at 5.78 Å. The spins form (100) layers 2.3 Å apart, two up and two down.", "This is the lowest state found from eight collinear starts. The list's distances and energies, per Cu, are from rougher runs with fewer k-points, on the structure relaxed from parallel spins. With the full k-points, and relaxed only where that promised a gain, this state lies 0.9 meV per Cu below parallel spins. Relaxing this order promised next to no gain, so its structure is the one to which the parallel start relaxed. The list leaves out further states, from +0.1 up.", "Without a U, the gap in r²SCAN of a compound with moments on an open d shell can be several times too narrow."]}}